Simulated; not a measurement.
{"formula": "Fe2CoRh9", "space_group": "P4/mmm", "property": "orbital make-up of the electronic states", "method": {"name": "r²SCAN, with Löwdin's projections of the states", "program": "our DFT code", "known_error": "In our tests on 61 crystals, our DFT code and VASP agreed within 0.05 eV on a centre and 1 point on a share nine times in ten, but another choice of orbitals often changes a share by 10 to 60% of itself, and typically moves a centre by 0.1 eV, or by 0.3 for an early metal's d and 0.7 for a metal's p."}, "notes": ["Our DFT code projects the states on free atoms' orbitals, made orthogonal by Löwdin's method, and our own script averages over energy, so counts and shares are approximate.", "A shell's centre is the mean energy of the middle 80% of its filled states, over all its element's atoms, and its marks are the means around their 10% and 90% points. Its count includes its share of the bonds, so a formally empty shell has one too.", "Energies are from the Fermi level, and states are counted down to −12 eV. A shell may have gaps between its marks, so its centre is a mean and needn't be a level. Weight in a distant band can pull a mark far out, and the centre too.", "Densities of states are of both spins, and are converged to about 5%, except beside narrow peaks and in dips. Those at the Fermi level are averaged over about 0.1 eV, so beside a steep edge they take in its tail.", "The rest of the states lies in shells that aren't named, such as most elements' outer s, or in no orbital, as between the atoms. Most metals' empty p shells aren't projected on, so their neighbours' counts and shares take in part of that weight.", "The remaining notes are on the crystal's structure and ground state.", "r²SCAN puts the magnetic metals Cr, Fe and Co too low in energy beside many of their compounds, so one that has been made can seem unstable, most of all where that element is among its competing phases.", "r²SCAN can give a metal moments that are too large, or that the real one lacks, and can choose the wrong order."], "caution": "The crystal's structure or ground state is in some doubt; see the notes after the results.", "structure": {"cell": {"a": 3.77, "c": 11.323}, "sites": [["Fe", "2g", 0, 0, 0.3335], ["Co", "1a", 0, 0, 0], ["Rh", "1c", 0.5, 0.5, 0], ["Rh", "2e", 0, 0.5, 0.5], ["Rh", "2h", 0.5, 0.5, 0.3333], ["Rh", "4i", 0, 0.5, 0.1648]], "relaxed_in": "r²SCAN", "starting_structure": "a calculated one from the Alexandria database"}, "values": {"filled_shells": {"Fe 3d": {"electrons_per_atom": 6.4, "centre_eV": -3.63, "lower_mark_eV": -5.4, "upper_mark_eV": -1.0}, "Co 3d": {"electrons_per_atom": 7.5, "centre_eV": -3.12, "lower_mark_eV": -5.1, "upper_mark_eV": -0.8}, "Rh 4d": {"electrons_per_atom": 8.2, "centre_eV": -2.89, "lower_mark_eV": -5.3, "upper_mark_eV": -0.6}}, "states_at_the_fermi_level_per_eV_per_atom": 0.82, "mean_states_per_eV_per_atom_in_ranges_from_the_fermi_level": {"−1.5 to 0 eV": 1.4, "−0.3 to 0 eV": 1.01, "0 to 0.3 eV": 0.81, "0 to 1.5 eV": 1.08}, "shares_at_the_fermi_level_percent": {"Rh 4d": 73, "Fe 3d": 9, "Co 3d": 7, "the rest": 11}, "states_at_the_fermi_level_per_eV_per_atom_of_its_element": {"Fe 3d": 0.45, "Co 3d": 0.7, "Rh 4d": 0.8}}, "ground_state": {"method": "r²SCAN", "program": "our DFT code", "energy_above_hull_meV_per_atom": 25, "magnetic_order": "antiferromagnetic", "kind_of_order_is_decided_in_this_method": false}, "notes_on_the_results": {"notes": ["Within 1.5 eV of the Fermi level the density of states, per eV and atom and averaged over about 0.1 eV, is highest (1.94) at −0.85 eV. Within 1.5 eV of the Fermi level it is lowest (0.77) at +0.10 eV.", "The remaining notes are on the crystal's structure and ground state.", "The magnetic order is undecided, since the lowest states are too close to rank with confidence."]}, "run_times": {"this_property": ["Our DFT code, r²SCAN single point with density of states (24 atoms, 300 k-points, 867-point k-mesh for the density of states, spin-polarised): 95 s on 16 vCPUs (AMD EPYC)."]}}